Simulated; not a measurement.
{"material": "amorphous SiO₂/largely crystalline HfO₂ with an oxide layer of Ta", "family": "dipole layers between amorphous silica and largely crystalline hafnia", "design": {"dopant": "Ta", "codopant": null, "share": 50}, "added_cations_1e14_per_cm2": {"Ta": 7.26}, "method": "Learned potentials made this structure. NEP89 quenched the two films, and PET-MAD relaxed them, and then, with every mass set to 25 u, melted the middle of the stack at 5000 K, held it at 3200 K for 4.5 ps, cooled it to 1400 K in 9 ps and then to 100 K, and relaxed it. r²SCAN at 500 eV (PAW, Γ point, dipole correction) then relaxed it for up to 12 steps, towards 0.12 eV/Å. Atoms tagged 0 stayed where the potentials put them, and those tagged 2 moved as one body. The undoped stacks' and crystalline oxides' values were calculated beforehand in the DFT code, with the same PAW files. A threshold shift is the vacuum step of a blank, which is the same stack with a layer of HfO₂, less this stack's.", "check_against_measurements": "This method missed its check: for six elements, differences between mean shifts were 0.32 V off, where 0.25 was allowed and predicting no change gives 0.44. That supports a large change's direction, and not its size. The other quantities are unchecked.", "limits": "There is no silicon channel, gate metal or fixed charge, and the layer was put at the interface by hand. The potentials have no explicit long-range electrostatics. PET-MAD's energies favour large dipoles more than r²SCAN's do, so it probably exaggerates differences between layers. The slab's free faces can set its gap. The melt's height is fixed by an assumed volume for each oxide, which the added thickness mostly repeats.", "note": "This is one small glass. Its step scatters from glass to glass by 0.6 to 1.2 V, depending on the layer, so only the mean of many is a prediction. A state's shares are as the DFT code divides it among the atoms, and another division would give other shares.", "zero_of_the_shifts": "The blank only adds HfO₂ to HfO₂, which should shift nothing, yet its vacuum step lies 0.26 ± 0.05 V from that of the stack with no layer, for an unknown cause. So the zero of these shifts is unsure by about that much, and those from the blank were mostly more negative than the measured ones. This layer's mean shift is negative from the blank and positive from the stack with no layer, so the calculation doesn't show which way it moves a threshold.", "threshold_shift_of_all_cells_V": {"mean": -0.119, "standard_error": 0.067, "cells": 127, "mean_from_the_stack_with_no_layer": 0.142}, "r2SCAN": {"vacuum_step_hafnia_less_silica_eV": -1.065, "slab_gap_eV": 4.089, "highest_filled_state_shares": {"O": 0.94, "Si": 0.0, "Hf": 0.05, "Ta": 0.0}, "lowest_empty_state_shares": {"O": 0.35, "Si": 0.0, "Hf": 0.05, "Ta": 0.59}, "threshold_shift_V": -0.331, "largest_force_left_eV_per_angstrom": 0.107, "dopants": {"Ta": {"effective_coordination_number": 4.73, "oxygen_bond_angstrom": 1.916, "share_of_its_oxygens_on_Si": 0.23, "share_of_its_oxygens_on_Hf": 0.5}}, "Si_O_Si_bridges": 44, "oxygens_on_one_Si": 8, "O_O_bonds": 0}, "structure_from_the_learned_potentials": {"cell_angstrom": [10.5, 10.5, 30.0], "elements": "O O Si O Si O O O O O Si Si O O O O O O O Si O O Si O O O O O Si O O O O Si O Si O Si O O Si O O O Si O O O Si O Si Si Si Si Si O O O O O O O O O Si Si Si Si O Si O Si O O O Hf O O O O O O O Hf Hf O O O O O Hf Hf O O O O O O Hf Hf O O Hf O Hf O O Hf Hf O Hf Hf O O Hf O Hf O O Hf O O O O O O Hf O Hf O O Hf O O O Hf O Hf Hf O O Hf Hf O O O O O Ta O O Ta O O O O O O Ta O O Ta O Ta Ta O O Ta O Ta O O", "tags": "1110110010000111110001001100101010111010100110110100000000110000011111112122121211122221112122111121111112211221122212222121222211221112112221121111111111111111111111111111", "positions_angstrom": [[1.979, 3.498, 12.308], [10.179, 4.684, 9.549], [1.292, 0.695, 9.321], [2.556, 7.418, 8.774], [1.36, 2.224, 13.076], [6.875, 9.392, 16.494], [2.048, 0.667, 7.947], [3.734, 3.728, 6.013], [1.262, 9.66, 9.875], [0.396, 8.59, 7.729], [4.088, 7.032, 8.424], [5.14, 9.681, 6.894], [4.251, 5.845, 7.336], [2.299, 1.598, 10.21], [1.575, 2.129, 14.699], [8.476, 4.219, 12.286], [0.21, 7.316, 9.934], [0.684, 5.627, 11.777], [7.866, 5.01, 7.624], [4.957, 4.532, 6.698], [5.914, 10.472, 8.096], [8.26, 10.454, 9.325], [1.022, 4.642, 8.587], [4.654, 8.32, 7.634], [7.437, 2.099, 13.093], [6.292, 9.035, 10.279], [7.579, 8.41, 7.925], [7.849, 2.363, 8.364], [8.764, 2.636, 12.32], [9.134, 9.117, 5.852], [10.211, 2.187, 12.945], [1.551, 3.405, 7.675], [7.132, 4.247, 9.992], [1.189, 8.236, 9.077], [5.802, 10.179, 12.672], [10.126, 5.982, 10.584], [4.755, 7.854, 12.047], [7.139, 3.821, 8.444], [3.455, 5.59, 11.85], [9.204, 5.132, 5.481], [2.082, 4.861, 11.421], [6.347, 9.361, 5.819], [3.873, 10.435, 6.221], [2.166, 4.765, 9.77], [5.201, 9.28, 11.459], [7.524, 7.031, 5.738], [6.14, 5.638, 11.874], [10.365, 1.413, 9.085], [2.306, 0.413, 6.363], [3.867, 10.043, 10.92], [7.704, 5.474, 6.076], [7.001, 9.549, 8.919], [0.225, 5.644, 5.869], [2.143, 3.384, 6.133], [7.676, 8.526, 6.299], [5.615, 3.677, 7.914], [6.231, 4.824, 5.669], [2.024, 1.841, 5.63], [4.837, 6.57, 9.769], [8.642, 2.004, 10.867], [0.423, 7.21, 5.413], [0.58, 5.734, 7.463], [1.295, 9.807, 5.698], [1.266, 4.502, 5.304], [0.193, 8.676, 6.138], [4.788, 6.382, 11.394], [7.537, 5.108, 11.288], [8.776, 1.468, 9.371], [8.585, 6.304, 10.944], [7.374, 0.418, 16.096], [6.211, 5.734, 14.8], [3.264, 0.991, 11.359], [9.17, 6.879, 22.861], [3.987, 0.227, 20.948], [7.421, 9.632, 24.635], [5.673, 8.343, 24.255], [3.124, 8.376, 18.567], [2.175, 4.36, 22.671], [3.956, 8.035, 20.902], [3.925, 1.949, 24.694], [8.885, 5.434, 18.921], [3.89, 5.202, 20.898], [8.806, 8.293, 18.747], [9.177, 3.101, 24.259], [0.422, 0.516, 23.16], [5.679, 4.351, 22.674], [0.426, 1.95, 24.688], [5.334, 10.307, 18.696], [0.549, 8.25, 20.488], [0.358, 5.537, 21.034], [9.171, 8.344, 24.253], [0.506, 1.514, 19.494], [3.918, 9.634, 24.629], [7.422, 7.192, 24.682], [5.81, 7.986, 19.107], [0.641, 7.508, 17.696], [5.442, 2.465, 19.508], [2.06, 0.124, 19.022], [7.422, 5.76, 23.155], [7.488, 1.539, 19.358], [7.144, 0.306, 20.945], [2.537, 5.635, 18.719], [5.682, 9.365, 20.644], [2.524, 2.646, 19.673], [7.484, 6.806, 19.438], [3.92, 7.194, 24.681], [3.922, 4.389, 24.627], [2.227, 9.244, 20.527], [3.826, 1.274, 19.05], [0.418, 9.635, 24.626], [3.921, 5.763, 23.155], [9.352, 9.251, 20.545], [7.434, 5.515, 21.069], [7.427, 1.947, 24.696], [3.923, 0.516, 23.167], [0.424, 4.39, 24.622], [4.128, 6.714, 19.329], [5.676, 9.602, 22.676], [2.173, 6.882, 22.857], [5.677, 3.098, 24.262], [2.175, 1.63, 22.873], [2.334, 6.94, 15.959], [5.672, 6.876, 22.865], [7.519, 8.241, 20.917], [2.17, 9.606, 22.671], [9.175, 4.355, 22.672], [2.176, 3.101, 24.257], [5.676, 1.626, 22.88], [2.106, 8.708, 16.766], [0.591, 4.263, 18.285], [9.173, 1.63, 22.875], [7.424, 0.513, 23.168], [9.12, 2.812, 18.882], [9.236, 0.388, 19.379], [0.549, 0.226, 21.088], [2.172, 8.346, 24.25], [3.474, 1.648, 17.072], [5.826, 4.118, 20.6], [0.422, 5.765, 23.149], [7.427, 4.388, 24.63], [9.167, 9.605, 22.674], [9.243, 4.256, 20.549], [1.907, 4.414, 20.409], [0.423, 7.194, 24.677], [7.318, 1.323, 17.405], [1.091, 10.038, 15.684], [8.855, 0.48, 15.442], [3.947, 9.452, 16.231], [5.719, 1.454, 13.351], [7.41, 6.787, 17.233], [7.55, 3.043, 20.774], [3.443, 2.985, 15.821], [4.673, 4.089, 16.631], [4.382, 2.549, 14.261], [0.496, 1.46, 17.454], [0.344, 3.021, 20.826], [7.477, 4.193, 16.915], [9.716, 2.981, 15.804], [9.266, 7.425, 17.029], [2.173, 0.904, 12.584], [9.341, 8.378, 15.601], [6.057, 5.479, 16.496], [2.086, 4.31, 15.949], [9.285, 3.961, 17.287], [5.288, 8.847, 17.305], [6.202, 0.864, 15.077], [4.81, 6.955, 17.121], [0.119, 1.152, 15.736], [10.008, 5.638, 16.4], [1.419, 5.673, 17.088], [4.567, 1.853, 11.793], [5.807, 5.443, 19.088]]}, "structure_after_r2SCAN": {"cell_angstrom": [10.5, 10.5, 30.0], "elements": "O O Si O Si O O O O O Si Si O O O O O O O Si O O Si O O O O O Si O O O O Si O Si O Si O O Si O O O Si O O O Si O Si Si Si Si Si O O O O O O O O O Si Si Si Si O Si O Si O O O Hf O O O O O O O Hf Hf O O O O O Hf Hf O O O O O O Hf Hf O O Hf O Hf O O Hf Hf O Hf Hf O O Hf O Hf O O Hf O O O O O O Hf O Hf O O Hf O O O Hf O Hf Hf O O Hf Hf O O O O O Ta O O Ta O O O O O O Ta O O Ta O Ta Ta O O Ta O Ta O O", "tags": "1110110010000111110001001100101010111010100110110100000000110000011111112122121211122221112122111121111112211221122212222121222211221112112221121111111111111111111111111111", "positions_angstrom": [[1.925, 3.504, 12.354], [10.173, 4.678, 9.54], [1.298, 0.693, 9.333], [2.556, 7.418, 8.774], [1.299, 2.249, 13.167], [6.724, 9.48, 16.752], [2.048, 0.667, 7.947], [3.734, 3.728, 6.013], [1.266, 9.656, 9.876], [0.396, 8.59, 7.729], [4.088, 7.032, 8.424], [5.14, 9.681, 6.894], [4.251, 5.845, 7.336], [2.297, 1.571, 10.254], [1.486, 2.209, 14.799], [8.429, 4.184, 12.286], [0.204, 7.308, 9.918], [0.668, 5.635, 11.774], [7.866, 5.01, 7.624], [4.957, 4.532, 6.698], [5.914, 10.472, 8.096], [8.273, 10.449, 9.298], [1.022, 4.642, 8.587], [4.654, 8.32, 7.634], [7.395, 2.074, 13.163], [6.277, 9.088, 10.3], [7.579, 8.41, 7.925], [7.849, 2.363, 8.364], [8.707, 2.602, 12.356], [9.134, 9.117, 5.852], [10.152, 2.185, 13.005], [1.551, 3.405, 7.675], [7.118, 4.248, 9.989], [1.189, 8.236, 9.077], [5.783, 10.179, 12.745], [10.117, 5.979, 10.575], [4.772, 7.845, 12.052], [7.139, 3.821, 8.444], [3.441, 5.583, 11.858], [9.204, 5.132, 5.481], [2.06, 4.852, 11.442], [6.347, 9.361, 5.819], [3.873, 10.435, 6.221], [2.152, 4.742, 9.788], [5.196, 9.296, 11.507], [7.524, 7.031, 5.738], [6.124, 5.618, 11.888], [10.369, 1.425, 9.125], [2.306, 0.413, 6.363], [3.835, 10.045, 11.018], [7.704, 5.474, 6.076], [7.001, 9.549, 8.919], [0.225, 5.644, 5.869], [2.143, 3.384, 6.133], [7.676, 8.526, 6.299], [5.615, 3.677, 7.914], [6.231, 4.824, 5.669], [2.024, 1.841, 5.63], [4.832, 6.57, 9.774], [8.593, 1.957, 10.902], [0.423, 7.21, 5.413], [0.58, 5.734, 7.463], [1.295, 9.807, 5.698], [1.266, 4.502, 5.304], [0.193, 8.676, 6.138], [4.779, 6.373, 11.4], [7.522, 5.099, 11.291], [8.77, 1.467, 9.389], [8.577, 6.286, 10.945], [7.24, 0.487, 16.308], [6.163, 5.955, 14.961], [3.216, 0.989, 11.452], [8.999, 6.914, 23.097], [3.8, 0.276, 21.172], [7.25, 9.667, 24.87], [5.502, 8.378, 24.491], [3.024, 8.444, 18.761], [2.004, 4.394, 22.907], [3.789, 8.081, 21.126], [3.754, 1.984, 24.929], [8.739, 5.489, 19.14], [3.732, 5.25, 21.133], [8.701, 8.321, 19.025], [9.006, 3.135, 24.495], [0.251, 0.55, 23.396], [5.508, 4.386, 22.91], [0.255, 1.984, 24.924], [5.198, 10.382, 18.946], [0.395, 8.314, 20.752], [0.197, 5.572, 21.259], [9.0, 8.379, 24.489], [0.336, 1.564, 19.7], [3.747, 9.668, 24.865], [7.251, 7.226, 24.917], [5.662, 8.044, 19.344], [0.548, 7.546, 17.973], [5.257, 2.524, 19.745], [1.889, 0.17, 19.217], [7.251, 5.795, 23.391], [7.308, 1.595, 19.572], [6.975, 0.364, 21.175], [2.42, 5.666, 18.931], [5.52, 9.416, 20.881], [2.354, 2.688, 19.903], [7.33, 6.858, 19.674], [3.749, 7.228, 24.917], [3.751, 4.424, 24.863], [2.069, 9.306, 20.763], [3.655, 1.331, 19.267], [0.247, 9.669, 24.861], [3.75, 5.797, 23.391], [9.192, 9.315, 20.791], [7.267, 5.564, 21.298], [7.256, 1.982, 24.932], [3.752, 0.55, 23.403], [0.253, 4.425, 24.858], [3.981, 6.767, 19.552], [5.505, 9.637, 22.912], [2.002, 6.917, 23.093], [5.506, 3.132, 24.497], [2.004, 1.664, 23.109], [2.186, 7.02, 16.168], [5.501, 6.91, 23.1], [7.356, 8.292, 21.159], [1.999, 9.64, 22.907], [9.004, 4.389, 22.907], [2.004, 3.136, 24.493], [5.505, 1.661, 23.116], [1.95, 8.776, 16.981], [0.455, 4.31, 18.494], [9.002, 1.665, 23.111], [7.253, 0.547, 23.404], [8.946, 2.871, 19.085], [9.057, 0.444, 19.603], [0.384, 0.286, 21.308], [2.0, 8.38, 24.486], [3.382, 1.771, 17.28], [5.654, 4.174, 20.83], [0.251, 5.799, 23.385], [7.256, 4.423, 24.865], [8.996, 9.64, 22.91], [9.074, 4.305, 20.771], [1.745, 4.462, 20.632], [0.252, 7.229, 24.913], [7.136, 1.429, 17.593], [1.005, 10.165, 15.896], [8.743, 0.555, 15.692], [3.792, 9.537, 16.466], [5.671, 1.441, 13.461], [7.292, 6.881, 17.473], [7.38, 3.091, 20.98], [3.364, 3.026, 15.948], [4.63, 4.165, 16.648], [4.294, 2.502, 14.391], [0.325, 1.549, 17.646], [0.17, 3.068, 21.027], [7.384, 4.303, 17.056], [9.628, 3.082, 15.963], [9.169, 7.474, 17.307], [2.103, 0.924, 12.663], [9.296, 8.492, 15.926], [5.97, 5.601, 16.634], [2.018, 4.357, 16.186], [9.169, 4.007, 17.488], [5.124, 8.918, 17.544], [6.133, 0.873, 15.198], [4.692, 7.015, 17.326], [0.002, 1.257, 15.91], [9.901, 5.705, 16.63], [1.307, 5.719, 17.302], [4.509, 1.849, 11.913], [5.653, 5.492, 19.314]]}, "run_times": ["melt and quench of 2 cells with the learned potential PET-MAD, 64 runs (172 atoms): 2,169 to 5,211 s each on 4 vCPUs (AMD EPYC, Intel Xeon).", "r²SCAN relaxation, 128 runs (172 atoms): 123 to 933 s each on 16 vCPUs (AMD EPYC, Intel Xeon).", "HSE06 single point, 4 runs (172 atoms): 501 to 856 s each on 16 vCPUs (AMD EPYC, Intel Xeon)."]}